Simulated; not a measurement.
{"formula": "BaSnS2", "space_group": "P2_1/c", "property": "the gap and the moments in a hybrid functional", "method": {"name": "a hybrid functional, starting from the crystal as relaxed in r²SCAN+rVV10", "program": "dft", "settings": {"hybrid": "r2SCANh"}, "run_in": "r²SCANh", "as_run": ["The DFT code calculated the crystal as relaxed in r²SCAN+rVV10, with no atom moved, in r²SCANh, which has 10% exact exchange at every range, with the rest of exchange and correlation from r²SCAN."], "in_general": "Bands and any moments are made self-consistent in the hybrid from the ground state's magnetic order, with atoms held and without spin–orbit coupling. The less a crystal screens, the more exact exchange it needs. In our tests against 125 nonmagnetic solids' measured gaps, HSE06 was mostly nearer where PBE0 gave under 5 eV, which averaged 0.5 too wide. PBE0 was nearer above. Beyond 6.5 eV both fell short. The DFT code gives the levels and the moments, and our own scripts find the band edges among them."}, "notes": ["The DFT code calculated the crystal as relaxed in r²SCAN+rVV10, with no atom moved, in r²SCANh, which has 10% exact exchange at every range, with the rest of exchange and correlation from r²SCAN."], "values": {"band_gap_by_r²SCANh_in_eV": 2.51}, "structure": {"cell": {"a": 6.102, "b": 12.155, "c": 6.262, "beta": 97.26}, "sites": [["Ba", "4e", 0.063, 0.1188, 0.2594], ["Sn", "4e", 0.4527, 0.6317, 0.6979], ["S", "4e", 0.1311, 0.125, 0.7669], ["S", "4e", 0.4221, 0.6605, 0.1061]], "relaxed_in": "r²SCAN+rVV10", "starting_structure": "a measured one from the Crystallography Open Database"}, "notes_on_the_results": {"notes": ["Band gap (r²SCANh): 2.51 eV, indirect, from a point near k = (0.46, 0, −0.36) to the zone-boundary point k = (0.5, 0, 0). The least direct gap is 2.66 eV, at the zone-boundary point k = (0.5, 0, 0). r²SCAN+rVV10's own gap is 2.02 eV, and its least direct gap is 2.16 eV. Here k is in the reciprocal axes of the conventional cell."]}, "run_times": {"this_calculation": ["r²SCANh single point with band energies (16 atoms, 20 k-points, bands at 7 k-points): 29 s on 16 vCPUs (AMD EPYC)."]}}